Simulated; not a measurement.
{"formula": "Sr2CdIrO6", "space_group": "P2_1/c", "property": "magnetic ground state among collinear orders", "method": {"name": "r²SCAN", "program": "dft", "known_error": "On insulators without a U in our tests, it told rightly whether a magnet has a net moment or is an antiferromagnet in 124 of 135, missed measured ordered moments by 0.4 μB on average, and gave an order to 9 of 22 that really have none. Its competing phases and elements may have used any of our builds. Put on one zero, their energies agreed within 0.13 meV per atom in nine of ten, but about one magnetic run in fifty ended in another state."}, "notes": ["The moments are spins alone, and a site's is that within a sphere whose radius is about 0.4 of its atom's shortest bond. That holds only a third to three quarters of a 4d or 5d ion's spin.", "A label such as O1 counts that element's sites, in the structure's order.", "The values with spin–orbit coupling rest on a further run, with no atom moved and the spins started along c. All the others leave it out.", "With spin–orbit coupling a gap in r²SCAN is usually too narrow, so it needn't be nearer the real one than the gap without.", "The magnetic orders were compared without spin–orbit coupling, which is strong on Ir, and can change which is lowest."], "caution": "Some of these results are doubtful; see the notes after them.", "structure": {"cell": {"a": 5.716, "b": 5.85, "c": 9.915, "beta": 125.07}, "sites": [["Sr", "4e", 0.2598, 0.0474, 0.7493], ["Cd", "2a", 0, 0, 0], ["Ir", "2d", 0.5, 0, 0.5], ["O", "4e", 0.1875, 0.0257, 0.2702], ["O", "4e", 0.2668, 0.6874, 0.0399], ["O", "4e", 0.3638, 0.2289, 0.0469]], "relaxed_in": "r²SCAN", "starting_structure": "a calculated one from the Alexandria database"}, "values": {"magnetic_order": "antiferromagnetic", "kind_of_order_is_decided_in_this_method": true, "net_moment_μB_per_formula_unit": 0.0, "site_moments_μB": {"Ir": [1.17, -1.17], "O1": [0.17, -0.17], "O2": [0.17, -0.17], "O3": [0.16, -0.16]}, "with_spin_orbit": {"sizes_of_spin_moments_μB": {"Ir": 1.1, "O": 0.16}}, "without_it_on_the_same_k_points": {"sizes_of_spin_moments_μB": {"Ir": 1.17, "O": 0.17}}, "list_of_orders": [{"order": "the ground state's order (spins opposed in all of the Ir–Ir pairs at 5.72 Å, half at 5.76 Å and all at 5.85 Å)", "energy_meV_per_magnetic_atom": -17.4}, {"order": "spins opposed in none of the Ir–Ir pairs at 5.72 Å, half at 5.76 Å and all at 5.85 Å", "energy_meV_per_magnetic_atom": -15.8}, {"order": "spins opposed in none of the Ir–Ir pairs at 5.72 Å, all at 5.76 Å and none at 5.85 Å", "energy_meV_per_magnetic_atom": -15.8}, {"order": "spins opposed in all of the Ir–Ir pairs at 5.72 Å, half at 5.76 Å and none at 5.85 Å", "energy_meV_per_magnetic_atom": -11.1}, {"order": "parallel spins", "energy_meV_per_magnetic_atom": 0}]}, "ground_state": {"method": "r²SCAN", "program": "dft", "energy_above_hull_meV_per_atom": 0}, "notes_on_the_results": {"notes": ["By their coarse meshes of k-points, the list's energies can be several meV off.", "Spins are opposed in all of the Ir–Ir pairs at 5.72 Å and in half at 5.76 Å. The spins form alternating (1 1 −1) layers, 4.1 Å apart.", "This is the lowest state found from nine collinear starts. The list's distances and energies, per Ir, are from rougher runs with fewer k-points, on the structure relaxed from parallel spins. With the full k-points, and relaxed only where that promised a gain, this state lies 17.4 meV per Ir below parallel spins. Relaxing this order promised next to no gain, so its structure is the one to which the parallel start relaxed. The list leaves out further states, from −8.7 up.", "The ground state's band edges weren't searched for again with spin–orbit coupling, so its gap with that may be too wide.", "Without a U, the gap in r²SCAN of a compound with moments on an open d shell can be several times too narrow."]}}